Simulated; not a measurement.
{"formula": "LiCeClF4", "space_group": "C2/m", "property": "spin–orbit splittings at the band edges", "method": {"name": "r²SCAN with spin–orbit coupling", "program": "dft", "known_error": "In our tests on 11 semiconductors with no atom heavier than tellurium, r²SCAN's split-off energies were typically 5% under the measured ones (in Carrier and Wei, arXiv:cond-mat/0403409), while its gaps are usually too narrow, and its spin splittings have had only one test against measurement (Sakano et al., arXiv:1205.3005)."}, "notes": ["The bands, and so the gap, were made self-consistent with spin–orbit coupling, with no atom moved.", "The crystal has an inversion, which with time reversal keeps every level twofold, so no band's spins are split.", "Coordinates of k are in the reciprocal axes of the conventional cell.", "The remaining notes are on the crystal's structure and ground state.", "The gap of a halide in r²SCAN is typically 25 to 35% too narrow, by our tests."], "values": {"r²SCAN_gap_without_the_coupling_eV": 1.29, "r²SCAN_gap_with_the_coupling_eV": 1.18, "valence_top_at": "near k = (0.44, 0.46, 0)", "conduction_bottom_at": "zone-boundary point k = (1, 0, −0.5)", "valence_spin_splitting_meV": 0, "valence_spin_splitting_coefficient_α_eV_Å": 0, "conduction_spin_splitting_meV": 0, "conduction_spin_splitting_coefficient_α_eV_Å": 0}, "structure": {"cell": {"a": 10.286, "b": 7.105, "c": 6.9, "beta": 107.43}, "sites": [["Li", "4i", 0.1345, 0, 0.2829], ["Ce", "4i", 0.2664, 0, 0.8795], ["Cl", "4i", 0.4887, 0, 0.2288], ["F", "4i", 0.052, 0, 0.8031], ["F", "4i", 0.2115, 0, 0.558], ["F", "8j", 0.2041, 0.1875, 0.1413]], "relaxed_in": "r²SCAN", "starting_structure": "a calculated one from the Alexandria database"}, "ground_state": {"method": "r²SCAN", "program": "dft", "energy_above_hull_meV_per_atom": 6, "magnetic_order": "none"}, "notes_on_the_results": {"notes": ["Without the coupling, neither edge is a threefold level that lies clear of the other bands, so no split-off energy is given."]}, "run_times": {"this_property": ["r²SCAN+SOC single point with band energies (14 atoms, 48 k-points, with a search for the band edges over many further k-points): 30 s on 16 vCPUs (AMD EPYC)."]}}